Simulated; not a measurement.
{"formula": "C6H12N2NiO6", "space_group": "P2_1", "property": "band gap", "method": {"name": "HSE06, without phonons or spin–orbit coupling", "program": "dft", "known_error": "In our tests on 44 magnetic insulators of 3d metals, HSE06 missed the measured gap, mostly an edge of absorption, by 0.7 eV on average, and was usually too wide."}, "notes": ["The least direct gap is taken within one spin.", "Excitations within a partly filled d shell can absorb light far below this gap.", "Coordinates of k are in the reciprocal axes of the conventional cell.", "The remaining notes are on the crystal's structure and ground state.", "r²SCAN+U+rVV10 can choose the wrong magnetic order, or give one to a crystal that really has none."], "caution": "The crystal's structure or ground state is in some doubt; see the notes after the results.", "values": {"band_gap_eV": 4.27, "gap_type": "between opposite spins", "valence_top_at": "zone-boundary point k = (0, 0, 0.5)", "conduction_bottom_at": "Γ", "least_direct_gap_eV": 4.9, "least_direct_gap_at": "zone-boundary point k = (0, 0, 0.5)", "sizes_of_the_largest_moments_within_atomic_spheres_μB": {"Ni": 1.67}}, "structure": {"cell": {"a": 5.623, "b": 8.124, "c": 9.776, "beta": 91.33}, "sites": [["N", "2a", 0.0401, 0, 0.3734], ["N", "2a", 0.3028, 0.0322, 0.0816], ["H", "2a", 0.0743, 0.1166, 0.69], ["H", "2a", 0.1044, 0.8821, 0.3757], ["H", "2a", 0.0879, 0.3955, 0.3713], ["H", "2a", 0.1555, 0.0724, 0.4291], ["H", "2a", 0.2378, 0.9368, 0.023], ["H", "2a", 0.2881, 0.3862, 0.5948], ["H", "2a", 0.3194, 0.904, 0.7673], ["H", "2a", 0.3644, 0.5009, 0.372], ["H", "2a", 0.3746, 0.52, 0.122], ["H", "2a", 0.4485, 0.9896, 0.1343], ["H", "2a", 0.4576, 0.7051, 0.2041], ["H", "2a", 0.4825, 0.7362, 0.9542], ["Ni", "2a", -0.0013, 0.0919, 0.1816], ["C", "2a", 0.1835, 0.5044, 0.4094], ["C", "2a", 0.1699, 0.2827, 0.9632], ["C", "2a", 0.1962, 0.4998, 0.5644], ["C", "2a", 0.3488, 0.6421, 0.6207], ["C", "2a", 0.3786, 0.1663, 0.9915], ["C", "2a", 0.4758, 0.103, 0.8571], ["O", "2a", 0.0221, 0.7574, 0.9757], ["O", "2a", 0.0655, 0.6503, 0.365], ["O", "2a", 0.2055, 0.3995, 0.8816], ["O", "2a", 0.2815, 0.704, 0.7358], ["O", "2a", 0.2887, 0.022, 0.7846], ["O", "2a", 0.474, 0.1877, 0.44]], "relaxed_in": "r²SCAN+U+rVV10 (U = 2.4 eV on Ni)", "starting_structure": "a measured one from the Crystallography Open Database"}, "ground_state": {"method": "r²SCAN+U+rVV10", "program": "dft", "energy_above_hull_meV_per_atom": 141, "band_gap_eV": 3.0, "magnetic_order": "ferromagnetic", "kind_of_order_is_decided_in_this_method": false}, "notes_on_the_results": {"notes": ["The valence top is in the majority spin, and the conduction bottom in the other.", "The remaining notes are on the crystal's structure and ground state.", "The magnetic order is undecided, since the lowest states are too close to rank with confidence."]}, "run_times": {"this_property": ["HSE06 single point with band energies (54 atoms, 18 k-points, bands at 6 k-points, spin-polarised): 3.7 min on 16 vCPUs (Intel Xeon)."]}}